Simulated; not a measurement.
{"formula": "La5NiTe2", "space_group": "Pbam", "property": "orbital make-up of the electronic states", "method": {"name": "r²SCAN+rVV10, with Löwdin's projections of the states", "program": "our DFT code", "known_error": "In our tests on 61 crystals, our DFT code and VASP agreed within 0.05 eV on a centre and 1 point on a share nine times in ten, but another choice of orbitals often changes a share by 10 to 60% of itself, and typically moves a centre by 0.1 eV, or by 0.3 for an early metal's d and 0.7 for a metal's p."}, "notes": ["Our DFT code projects the states on free atoms' orbitals, made orthogonal by Löwdin's method, and our own script averages over energy, so counts and shares are approximate.", "A shell's centre is the mean energy of the middle 80% of its filled states, over all its element's atoms, and its marks are the means around their 10% and 90% points. Its count includes its share of the bonds, so a formally empty shell has one too.", "Energies are from the Fermi level, and states are counted down to −12 eV, or −17 for La 5d, Te 5s and Te 5p. A shell may have gaps between its marks, so its centre is a mean and needn't be a level. Weight in a distant band can pull a mark far out, and the centre too.", "Densities of states are of both spins, and are converged to about 5%, except beside narrow peaks and in dips. Those at the Fermi level are averaged over about 0.1 eV, so beside a steep edge they take in its tail.", "The rest of the states lies in shells that aren't named, such as most elements' outer s, or in no orbital, as between the atoms. Most metals' empty p shells aren't projected on, so their neighbours' counts and shares take in part of that weight.", "The d shell of La is wide enough to take in part of the neighbours' states, so its weight in the filled states and at the Fermi level can be too high.", "The f shell of La is empty in the free atom, so its count is mixed in from other states, and its weight in the filled states and at the Fermi level depends much on the projection.", "These states are calculated without spin–orbit coupling, which would split Te 5p."], "caution": "The crystal's structure or ground state is in some doubt; see the notes after the results.", "values": {"filled_shells": {"La 5d": {"electrons_per_atom": 2.3, "centre_eV": -1.76, "lower_mark_eV": -5.2, "upper_mark_eV": -0.2}, "La 4f": {"electrons_per_atom": 0.2, "centre_eV": -1.53, "lower_mark_eV": -3.9, "upper_mark_eV": -0.1}, "Ni 3d": {"electrons_per_atom": 8.7, "centre_eV": -2.32, "lower_mark_eV": -2.7, "upper_mark_eV": -1.7}, "Te 5s": {"electrons_per_atom": 1.6, "centre_eV": -12.24, "lower_mark_eV": -12.4, "upper_mark_eV": -12.1}, "Te 5p": {"electrons_per_atom": 4.3, "centre_eV": -4.08, "lower_mark_eV": -4.8, "upper_mark_eV": -3.3}}, "states_at_the_fermi_level_per_eV_per_atom": 0.96, "mean_states_per_eV_per_atom_in_ranges_from_the_fermi_level": {"−1.5 to 0 eV": 0.72, "−0.3 to 0 eV": 0.96, "0 to 0.3 eV": 1.05, "0 to 1.5 eV": 1.19}, "shares_at_the_fermi_level_percent": {"La 5d": 73, "La 4f": 8, "Ni 3d": 6, "Te 5p": 2, "the rest": 11}, "states_at_the_fermi_level_per_eV_per_atom_of_its_element": {"La 5d": 1.12, "La 4f": 0.13, "Ni 3d": 0.47, "Te 5s": 0.01, "Te 5p": 0.081}}, "structure": {"cell": {"a": 8.155, "b": 12.764, "c": 4.653}, "sites": [["La", "2a", 0, 0, 0], ["La", "4g", 0.1138, 0.3084, 0], ["La", "4h", 0.2061, 0.5583, 0.5], ["Ni", "2c", 0, 0.5, 0], ["Te", "4h", 0.0957, 0.8221, 0.5]], "relaxed_in": "r²SCAN+rVV10", "starting_structure": "a calculated one from the Alexandria database"}, "ground_state": {"method": "r²SCAN+rVV10", "program": "our DFT code", "energy_above_hull_meV_per_atom": 18, "magnetic_order": "ferromagnetic", "kind_of_order_is_decided_in_this_method": false}, "notes_on_the_results": {"notes": ["Within 1.5 eV of the Fermi level the density of states, per eV and atom and averaged over about 0.1 eV, is highest (2.15) at the upper end of that range. Within 1.5 eV of the Fermi level it is lowest (0.15) at the lower end of that range.", "The remaining notes are on the crystal's structure and ground state.", "The magnetic order is undecided, since the lowest states are too close to rank with confidence. DFT often gives a metal weak moments that the real one lacks, so this one's may not be real."]}, "run_times": {"this_property": ["Our DFT code, r²SCAN+rVV10 single point with density of states (16 atoms, 120 k-points, 672-point k-mesh for the density of states, spin-polarised): 3.8 min on 16 vCPUs (AMD EPYC)."]}}